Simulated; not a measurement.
{"formula": "CuBe2", "space_group": "Fd-3m", "property": "Seebeck coefficient against doping and temperature", "of": {"carriers": "electrons"}, "method": {"name": "Boltzmann equation at a constant relaxation time, on HSE06's bands with spin–orbit coupling, as our own script fitted them to its levels and r²SCAN's", "program": "The DFT code and BoltzTraP2 26.3.1", "known_error": "In our tests on five undoped semimetals at 300 K, it had the wrong sign in two, and missed the measured coefficients by 8 to 79 μV/K, while it gave another, Fe₂VAl, a false gap of about 1 eV. In later tests with the DFT code on ScAs and WSi₂, whose bands overlap by over 1 eV, it had the right signs, and missed their small coefficients by up to 7 μV/K. Our only test on a doped crystal whose bands overlap by over 0.1 eV in r²SCAN was Cu₃SbSe₄, which is really a semiconductor, and there it missed measured coefficients by up to 370 μV/K."}, "notes": ["Each mass is that of one parabolic band with as many electrons and the same conductivity or Seebeck coefficient. Those are of the electrons alone, and count the undoped crystal's own among them.", "While one sign of carrier conducts, the coefficient depends on how the relaxation time changes with energy, and not on its length. The second set of values has scattering in proportion to the density of states, which in doped crystals missed measurements by more, nearly always falling short, and sometimes had the wrong sign. Among undoped semimetals it had the measured sign in CoSi, NbP, NbAs, TaAs and ScAs, but on r²SCAN's bands not in Fe₂VAl.", "Doping only moves the Fermi level in the static crystal's bands, which is crude at 10²¹ per cm³. Phonon drag and polarons are left out, and whether the crystal can be so doped or so heated isn't calculated."], "caution": "Some of these results are doubtful; see the notes after them.", "structure": {"origin_choice": 2, "cell": {"a": 5.962}, "sites": [["Cu", "8a", 0.125, 0.125, 0.125], ["Be", "16d", 0.5, 0.5, 0.5]], "relaxed_in": "r²SCAN", "starting_structure": "a calculated one from the Materials Project"}, "values": {"seebeck_coefficient_microvolt_per_K": null}, "ground_state": {"method": "r²SCAN", "program": "dft", "energy_above_hull_meV_per_atom": 0, "magnetic_order": "none"}, "notes_on_the_results": {"notes": ["The interpolation puts a band edge 42 meV beyond every calculated level, which is more than our check allows. So the figures are only a guide, and aren't counted as this crystal's values.", "The bands are r²SCAN's, corrected by a fit to HSE06's own levels at 78 k-points. Near the edges the fit misses a point that is left out of it by about 14 meV, on average.", "The bands have an overlap of 2.83 eV, against an overlap of 2.36 eV in r²SCAN with spin–orbit coupling. A narrow gap or an overlap can change much with the method, and these results with it.", "Within 0.3 eV of their bottom, the conduction bands have minima at X (3 valleys). Valleys with a barrier of under 15 meV between them count as one.", "BoltzTraP2 interpolated the bands from 700 k-points that symmetry leaves distinct, and misses further points in and around the overlap by about 5 meV.", "If the real crystal has a gap, even HSE06 may leave it too narrow or closed, since the structure was relaxed without one, which can move the bonds that set it.", "The undoped crystal's own electrons and holes change the coefficient by 10 μV/K or more up to 10²¹ per cm³ at 300 K, up to 10²¹ at 600 K and up to 10²¹ at 900 K, and the second set's often at heavier doping and lower temperature too. Those values hang on the overlap, and on giving electrons and holes the same relaxation time.", "The undoped values hang on the overlap, and the coefficient above all on the assumption that electrons and holes have the same relaxation time.", "The highest power factor is sought among the dopings of 10¹⁷ to 10²¹ per cm³ that give the coefficient the carriers' own sign, and leave the Fermi level within 0.5 eV of the overlap. At 300, 600 and 900 K it is still rising at one of those limits. At 300, 600 and 900 K its coefficient is under 100 μV/K in size, so the carriers' own conduction of heat would leave a poor thermoelectric."]}, "run_times": {"this_property": ["r²SCAN+SOC single point with band energies, 3 runs (6 atoms, 1,024 k-points): from 11 s (bands at 4 k-points) to 15 s (bands at 35 k-points) on 4 vCPUs (Intel Xeon), summing to 38 s.", "r²SCAN+SOC single point with band energies, 5 runs (6 atoms, 1,024 k-points): from 9 s (bands at 114 k-points) to 21 s (bands at 257 k-points) on 16 vCPUs (Intel Xeon), summing to 70 s.", "Gaussian-process model of a hybrid's correction to the bands, 4 runs: 1 to 3 s each on 4 vCPUs (AMD EPYC), summing to 8 s.", "HSE06+SOC single point with band energies, 3 runs (6 atoms, 5×5×5 k-mesh, light settings): from 29 s to 37 s (both of those: bands at 20 k-points) on 16 vCPUs (Intel Xeon), summing to 99 s.", "BoltzTraP2, band interpolation and Boltzmann transport (6 atoms, 8 bands, 700 irreducible k-points): 62 s on 4 vCPUs (AMD EPYC).", "BoltzTraP2, band interpolation and search for valleys (6 atoms, 8 bands, 700 irreducible k-points): 54 s on 4 vCPUs (AMD EPYC).", "Together these used 56 vCPU-minutes."]}}